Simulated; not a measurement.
{"formula": "La4GeTeSe2", "space_group": "P2/m", "property": "plasma frequency and Fermi velocity", "method": {"name": "r²SCAN+rVV10", "program": "The DFT code and BoltzTraP2 26.3.1", "known_error": "In our tests on 28 metals, its plasma frequencies missed the measured ones by 13% in the median and were mostly too high, most of all in the magnets Fe and FeSn, at 1.7 and 2.6 times the measured."}, "notes": ["BoltzTraP2 interpolated the bands from 4862 irreducible k-points. The sums over the Fermi surface are at 300 K, without spin–orbit coupling. The plasma frequency is Drude's, unscreened. All electrons are taken to have one mean free path λ, which isn't calculated. Correlations that make electrons heavier are left out."], "structure": {"cell": {"a": 7.582, "b": 4.397, "c": 7.705, "beta": 109.39}, "sites": [["La", "2m", 0.2574, 0, 0.7681], ["La", "2n", 0.2474, 0.5, 0.2364], ["Ge", "1a", 0, 0, 0], ["Te", "1f", 0, 0.5, 0.5], ["Se", "1e", 0.5, 0.5, 0], ["Se", "1g", 0.5, 0, 0.5]], "relaxed_in": "r²SCAN+rVV10", "starting_structure": "a calculated one from the Alexandria database"}, "values": {"plasma_frequency_eV": 3.45, "rms_fermi_velocity_1e5_m_per_s": 5.79, "resistivity_times_mean_free_path_1e-16_ohm_m2": 24.9, "lowest_plasma_frequency_eV": 3.15, "highest_plasma_frequency_eV": 3.72, "resistivity_times_mean_free_path_along_best_axis_1e-16_ohm_m2": 22.4, "resistivity_times_mean_free_path_along_worst_axis_1e-16_ohm_m2": 28.8}, "ground_state": {"method": "r²SCAN+rVV10", "program": "dft", "energy_above_hull_meV_per_atom": 25, "magnetic_order": "none"}, "notes_on_the_results": {"notes": ["The plasma frequency is 3.72 eV at 4° from a, 3.47 along b and 3.15 at 4° from the normal to the ab plane, with a root mean square of 3.45. On their own k-mesh, these sums have 0.41 states per eV and atom at the Fermi level.", "The resistivity times λ is 22.4 × 10⁻¹⁶ Ω m² along a, 24.4 along b and 28.8 normal to the ab plane, with a harmonic mean of 24.9."]}, "run_times": {"this_property": ["r²SCAN+rVV10 single point with band energies, 11 runs (8 atoms, 200 k-points): from 15 s (bands at 100 k-points) to 51 s (bands at 1,621 k-points) on 16 vCPUs (AMD EPYC), summing to 5.7 min.", "BoltzTraP2, band interpolation and Boltzmann transport, 4 runs (8 atoms, 4 bands): from 3 s (100 irreducible k-points) to 12 s (1,744 irreducible k-points) on 4 vCPUs (Intel Xeon), summing to 22 s.", "BoltzTraP2, band interpolation and Boltzmann transport (8 atoms, 4 bands, 4,862 irreducible k-points): 53 s on 32 vCPUs (AMD EPYC).", "Together these used 2.0 vCPU-hours."]}}